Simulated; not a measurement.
{"formula": "SrAu2Si2", "space_group": "I4/mmm", "property": "phonon spectrum", "method": {"name": "harmonic phonons by finite displacements in r²SCAN", "program": "The DFT code for the forces and phonopy 4.13 for the interpolation, with our own scripts for the force constants and sums", "known_error": "In our tests on crystals that r²SCAN makes metals without moments, the entropy at 298 K was typically 2% from the measured one and at worst 13% too low (13 crystals), the highest optical frequency at Γ, without any longitudinal shift, typically 4% and at worst 14% (14), and the zone's boundary wasn't tested."}, "notes": ["The force constants are from frozen waves at 10 distinct wavevectors, on a superlattice that is at least 12 Å across.", "The electrons are smeared by 0.15 eV, which weakens any anomaly that comes from the Fermi surface.", "The sums over the modes are given whether or not the crystal survives to each temperature, and leave out anharmonicity, thermal expansion and the electrons' part.", "The k-points can move a metal's low modes far: in our tests a denser mesh raised one by half in one metal, and made a large imaginary one real in another.", "An instability that the Fermi surface causes between the calculated wavevectors could be missed, as could a weak one to a uniform strain.", "The Debye temperature is that of a Debye spectrum with the same mean frequency, and can lie far from the usual one, which rests on the sound waves.", "The dispersion's lines are in the reciprocal axes of the conventional cell, and run from Γ up to the wave that doubles the primitive cell. A point with * is interpolated, which is least sure for the lowest branches, and can make a real mode imaginary.", "Wavevectors q are in the reciprocal axes of the conventional cell.", "The values leave out spin–orbit coupling."], "caution": "The crystal's structure or ground state is in some doubt; see the notes after the results.", "structure": {"cell": {"a": 4.429, "c": 10.126}, "sites": [["Sr", "2a", 0, 0, 0], ["Au", "4d", 0, 0.5, 0.25], ["Si", "4e", 0, 0, 0.3829]], "relaxed_in": "r²SCAN", "starting_structure": "a calculated one from the Materials Project"}, "values": {"has_imaginary_modes": false, "highest_frequency_cm-1": 387, "optical_frequencies_at_gamma_cm-1": [52, 59, 59, 109, 109, 139, 204, 218, 218, 260, 260, 385], "frequencies_at_zone_boundary_cm-1": {"q = (1/2, 1/2, 0)": [45, 52, 52, 63, 64, 82, 117, 120, 134, 219, 239, 251, 261, 274, 378], "q = (0, 0, 1)": [50, 50, 56, 56, 68, 80, 108, 108, 132, 240, 240, 248, 248, 251, 372], "q = (1/2, 0, 1/2)": [52, 52, 54, 59, 68, 70, 124, 129, 133, 211, 226, 246, 249, 261, 367]}, "dispersion_cm-1": {"(ζ, 0, 0)": {"ζ = 0": [0, 0, 0, 52, 59, 59, 109, 109, 139, 204, 218, 218, 260, 260, 385], "ζ = 1/4*": [33, 40, 54, 55, 62, 62, 118, 120, 134, 199, 217, 223, 253, 266, 381], "ζ = 1/2": [47, 56, 57, 61, 61, 70, 124, 129, 133, 211, 223, 239, 247, 274, 371], "ζ = 3/4*": [54, 54, 54, 66, 67, 70, 115, 121, 130, 232, 239, 239, 246, 259, 370], "ζ = 1": [50, 50, 56, 56, 68, 80, 108, 108, 132, 240, 240, 248, 248, 251, 372]}, "(ζ, ζ, 0)": {"ζ = 0": [0, 0, 0, 52, 59, 59, 109, 109, 139, 204, 218, 218, 260, 260, 385], "ζ = 1/8*": [28, 29, 47, 54, 59, 59, 110, 117, 136, 200, 217, 221, 258, 261, 383], "ζ = 1/4": [43, 49, 59, 59, 60, 72, 114, 126, 132, 200, 225, 229, 258, 262, 381], "ζ = 3/8*": [46, 53, 55, 62, 63, 80, 118, 121, 133, 211, 236, 243, 261, 267, 379], "ζ = 1/2": [45, 52, 52, 63, 64, 82, 117, 120, 134, 219, 239, 251, 261, 274, 378]}, "(0, 0, ζ)": {"ζ = 0": [0, 0, 0, 52, 59, 59, 109, 109, 139, 204, 218, 218, 260, 260, 385], "ζ = 1/4*": [20, 20, 34, 52, 57, 57, 109, 109, 137, 208, 217, 217, 258, 258, 386], "ζ = 1/2": [37, 37, 54, 54, 56, 60, 109, 109, 134, 220, 220, 220, 254, 254, 386], "ζ = 3/4*": [47, 47, 55, 55, 64, 75, 108, 108, 133, 231, 231, 240, 251, 251, 378], "ζ = 1": [50, 50, 56, 56, 68, 80, 108, 108, 132, 240, 240, 248, 248, 251, 372]}}, "density_of_states": {"bin_width_cm-1": 20, "percent_of_modes": [0, 1, 22, 16, 0, 6, 14, 0, 0, 0, 6, 9, 13, 5, 0, 0, 0, 0, 6, 1]}, "mean_frequency_cm-1": 153, "mean_frequency_by_element_cm-1": {"Sr": 124, "Au": 65, "Si": 255}, "debye_temperature_of_the_mean_frequency_K": 293, "widest_gap_cm-1": 93, "branch_groups": [{"branches": 6, "range_cm-1": [0, 82], "kinetic_energy_percent": {"Au": 94}}, {"branches": 3, "range_cm-1": [108, 139], "kinetic_energy_percent": {"Sr": 91}}, {"branches": 5, "range_cm-1": [198, 274], "kinetic_energy_percent": {"Si": 95}}, {"branches": 1, "range_cm-1": [367, 387], "kinetic_energy_percent": {"Si": 100}}], "zero_point_energy_meV_per_atom": 28.4, "vibrational_free_energy_meV_per_atom": {"50 K": 27, "100 K": 21, "200 K": -3, "298 K": -39, "600 K": -190, "1000 K": -450}, "vibrational_entropy_J_per_K_mol_atoms": {"50 K": 6.9, "100 K": 16.3, "200 K": 29.9, "298 K": 39.0, "600 K": 55.9, "1000 K": 68.5}, "isochoric_heat_capacity_J_per_K_mol_atoms": {"50 K": 10.3, "100 K": 16.9, "200 K": 22.0, "298 K": 23.5, "600 K": 24.6, "1000 K": 24.8}, "isochoric_specific_heat_at_298_K_J_per_g_K": 0.218, "mean_on_site_force_constant_N_per_m": {"Sr": 84, "Au": 62, "Si": 114}, "rms_displacement_along_one_axis_at_298_K_Å": {"Sr": 0.086, "Au": 0.107, "Si": 0.089}, "rms_displacement_along_one_axis_at_0_K_Å": {"Sr": 0.041, "Au": 0.038, "Si": 0.052}, "rms_displacement_by_axis_at_298_K_Å": {"Sr": {"c": 0.086, "perpendicular to c": 0.086}, "Au": {"c": 0.103, "perpendicular to c": 0.109}, "Si": {"c": 0.085, "perpendicular to c": 0.091}}}, "ground_state": {"method": "r²SCAN", "program": "dft", "energy_above_hull_meV_per_atom": 7, "magnetic_order": "none"}, "notes_on_the_results": {"notes": ["The zone's boundary is listed only where a wave doubles the cell. The softest mode there has 100% of its kinetic energy on Au, and moves the atoms mostly perpendicular to c. Au moves furthest.", "The remaining notes are on the crystal's structure and ground state.", "Learned potentials relaxed some other structures of this formula and put them higher, and DFT didn't calculate them, so one may still be lower."]}, "run_times": {"this_property": ["r²SCAN single point (5 atoms, 1,024 k-points): 13 s on 4 vCPUs (Intel Xeon).", "r²SCAN single point, 35 runs: from 10 s (5 atoms, 1,024 k-points) to 66 s (20 atoms, 256 k-points) on 16 vCPUs, summing to 22 min.", "phonopy, phonon spectrum and thermal properties from given force constants (5 atoms): 1 s on 4 vCPUs (Intel Xeon).", "phonopy, phonon density of states from given force constants (5 atoms): 1 s on 4 vCPUs (Intel Xeon).", "phonopy, phonon dispersion from given force constants (5 atoms): 1 s on 4 vCPUs (Intel Xeon).", "Together these used 5.9 vCPU-hours."]}}